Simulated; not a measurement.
{"formula": "ZrPd6Pt5", "space_group": "Immm", "property": "relaxed structure and formation energy", "method": {"name": "r²SCAN", "program": "dft", "known_error": "On alloys and other crystals with few anions or none in our tests, it missed measured formation enthalpies by 0.05 eV per atom and volumes by 1.5% on average. Its competing phases and elements may have used any of our builds. Put on one zero, their energies agreed within 0.13 meV per atom in nine of ten, but about one magnetic run in fifty ended in another state."}, "notes": ["A learned potential took the relaxation's first steps, and DFT finished it. No distortion of lower symmetry was looked for, except any that an order of spins or orbitals brings, so the crystal may be unstable against one.", "The values with spin–orbit coupling rest on a further run, with no atom moved. All the others leave it out.", "The hull is built from a list of measured and predicted phases of these elements, in the same method. Most of those were relaxed by a learned potential and then loosely by DFT, which in a few left the potential's cell as it was.", "In our tests the cohesive energies of 22 transition metals missed by 0.4 eV per atom on average, and a compound carries its elements' errors in proportion.", "The states at the Fermi level are averaged over about 0.1 eV.", "A label such as Pd1 counts that element's sites, in the structure's order.", "The formation energy is relative to ω-Zr (lower in r²SCAN than its usual form), fcc Pd (ferromagnetic in r²SCAN, unlike the real metal; the moments lower that metal by about 10 meV per Pd atom) and fcc Pt.", "Our list of phases has no other structure of this formula, so none was compared."], "structure": {"cell": {"a": 3.938, "b": 7.948, "c": 11.843}, "sites": [["Zr", "2a", 0, 0, 0], ["Pd", "4h", 0, 0.2535, 0.5], ["Pd", "8l", 0, 0.2483, 0.1677], ["Pt", "2d", 0.5, 0, 0.5], ["Pt", "4i", 0, 0, 0.3389], ["Pt", "4j", 0.5, 0, 0.1666]], "relaxed_in": "r²SCAN", "before_relaxation": {"source": "a calculated one from the Alexandria database", "space_group": "Immm", "cell": {"a": 3.981, "b": 8.004, "c": 11.94}, "sites": [["Zr", "2a", 0, 0, 0], ["Pd", "4h", 0, 0.2529, 0.5], ["Pd", "8l", 0, 0.2485, 0.1677], ["Pt", "2d", 0.5, 0, 0.5], ["Pt", "4i", 0, 0, 0.3383], ["Pt", "4j", 0.5, 0, 0.1666]]}}, "values": {"formation_energy_eV_per_atom": -0.352, "energy_above_hull_meV_per_atom": 43, "cohesive_energy_eV_per_atom": 5.24, "band_gap_eV": 0.0, "states_at_fermi_level_per_eV_per_atom": 1.07, "unenhanced_sommerfeld_coefficient_mJ_per_K2_per_mol_of_atoms": 2.52, "density_g_per_cm3": 15.27, "volume_Å3_per_atom": 15.45, "magnetic_order": "none", "formation_energy_with_spin_orbit_eV_per_atom": -0.347, "band_gap_with_spin_orbit_eV": 0.0, "states_at_fermi_level_with_spin_orbit_per_eV_per_atom": 1.06, "dimensions_of_bonding": 3, "is_polar": false, "nearest_neighbours_Å": {"Pt–Pt": 2.74, "Pd–Pd": 2.77, "Pd–Pt": 2.78, "Zr–Pd": 2.78}, "neighbours": {"Zr": "8 Pd (4 at 2.78 and 4 at 2.80 Å) and 4 Pt at 2.79 Å [cuboctahedron]", "Pd1": "6 Pt (4 at 2.78 and 2 at 2.82 Å), 2 Zr at 2.78 Å and 4 Pd at 2.80 Å [cuboctahedron]", "Pd2": "4 Pd (2 at 2.77 and 2 at 2.80 Å), 7 Pt at 2.79 to 2.83 Å and 1 Zr at 2.80 Å [cuboctahedron]", "Pt1": "4 Pt at 2.74 Å and 8 Pd at 2.82 Å [cuboctahedron]", "Pt2": "4 Pt (2 at 2.74 and 2 at 2.84 Å) and 8 Pd (2 at 2.78, 4 at 2.81 and 2 at 2.83 Å) [cuboctahedron]", "Pt3": "8 Pd (2 at 2.78, 4 at 2.79 and 2 at 2.80 Å), 2 Zr at 2.79 Å and 2 Pt at 2.84 Å [cuboctahedron]"}, "shortest_distances_of_other_pairs_Å": {"Zr–Zr": 3.94}, "lowest_mixture_of_other_formulas": [{"formula": "ZrPd2Pt5", "space_group": "I4/mmm", "share_of_atoms": 0.667, "formation_energy_eV_per_atom": -0.593, "structure_is_by_analogy": true}, {"formula": "Pd", "share_of_atoms": 0.333}], "energy_above_that_mixture_meV_per_atom": 43}, "notes_on_the_results": {"notes": ["No lower state came from starting with parallel or opposed spins."]}, "run_times": {"relaxation_and_ground_state": ["The learned potential PET-MAD, first guess at the structure, which DFT may not use (12 atoms): 10 s on 4 vCPUs (Intel Xeon).", "r²SCAN single point, 17 runs (12 atoms): from 17 s (48 k-points, spin-polarised) to 42 s (189 k-points, spin-polarised, light settings) on 4 vCPUs, summing to 8.3 min.", "r²SCAN single point, 6 runs: from 15 s (12 atoms, 540 k-points) to 54 s (24 atoms, 144 k-points, spin-polarised, light settings) on 16 vCPUs (AMD EPYC), summing to 2.8 min.", "r²SCAN relaxation, 2 runs (12 atoms, 5 steps): 13 s (288 k-points) and 21 s (540 k-points) on 16 vCPUs (AMD EPYC).", "r²SCAN single point with band energies (12 atoms, 288 k-points, bands at 193 k-points): 18 s on 16 vCPUs (AMD EPYC).", "r²SCAN single point with density of states (12 atoms, 128 k-points, 1,024-point k-mesh for the density of states): 12 s on 16 vCPUs (AMD EPYC).", "r²SCAN+SOC single point with density of states (12 atoms, 128 k-points, 1,024-point k-mesh for the density of states): 40 s on 16 vCPUs (AMD EPYC).", "Together these used 1.8 vCPU-hours."]}}